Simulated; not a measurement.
{"formula": "Ir3Zn5", "space_group": "Cmmm", "property": "Mössbauer parameters", "of": {"nucleus": "193Ir"}, "method": {"name": "r²SCAN", "program": "dft", "known_error": "These runs use's own PAW data, which differ from the ground state's."}, "notes": ["Spin–orbit coupling is left out, which can move the gradients at and beside Ir. In our tests it moved some heavy elements' by next to nothing, and Bi's in Bi₂Se₃ by over half."], "structure": {"cell": {"a": 7.227, "b": 7.559, "c": 4.002}, "sites": [["Ir", "2a", 0, 0, 0], ["Ir", "4j", 0, 0.2821, 0.5], ["Zn", "2b", 0.5, 0, 0], ["Zn", "4e", 0.25, 0.25, 0], ["Zn", "4h", 0.2223, 0, 0.5]], "relaxed_in": "r²SCAN", "starting_structure": "a calculated one from the Alexandria database"}, "values": {"sites": {"Ir1": {"isomer_shift_mm_per_s": -0.66, "quadrupole_splitting_mm_per_s": 3.06, "Vzz_1e21_V_per_m2": 19.3, "asymmetry": 0.39, "Vzz_axis": "along a"}, "Ir2": {"isomer_shift_mm_per_s": -1.11, "quadrupole_splitting_mm_per_s": 2.15, "Vzz_1e21_V_per_m2": 13.7, "asymmetry": 0.35, "Vzz_axis": "along a"}}, "mean_isomer_shift_mm_per_s": -0.96}, "ground_state": {"method": "r²SCAN", "program": "dft", "energy_above_hull_meV_per_atom": 49, "magnetic_order": "none"}, "notes_on_the_results": {"notes": ["The parameters are for atoms at rest. Velocities are for the γ ray of 73 keV. The splitting has the sign of eQVzz, for the ground level's tabulated quadrupole moment Q of +751 mb (Stone, IAEA, INDC(NDS)-0833, 2021). A site's number counts its element's sites in the structure's order.", "By Löwdin's projections in the DFT code, Ir1's d orbitals hold 8.55 electrons, and dxy + dx²−y² − (dxz + dyz)/2 − dz² is −0.13, with z along the axis of Vzz; Ir2's d orbitals hold 8.55 electrons, and dxy + dx²−y² − (dxz + dyz)/2 − dz² is −0.08, with z along the axis of Vzz. These counts move charge from anions to cations, so they compare only between sites with like neighbours, and to about 0.03 electron. A positive imbalance makes Vzz more positive, but uneven p orbitals, which aren't counted, often outweigh it.", "The isomer shift is against Ir metal, from the density at the nucleus by a straight line that is fitted to the measured shifts of 7 sites. So few sites make the known error itself unsure, and five of them are complex ions, which we calculated in salts of our own choice."]}, "run_times": {"this_property": ["r²SCAN single point with electric field gradients (8 atoms, 3,584 k-points): 51 s on 4 vCPUs (Intel Xeon).", "r²SCAN single point with electric field gradients on a coarser k-mesh as a check (8 atoms, 1,728 k-points): 1.8 min on 4 vCPUs (Intel Xeon).", "r²SCAN single point (8 atoms, 800 k-points): 21 s on 4 vCPUs (AMD EPYC).", "Together these used 12 vCPU-minutes."]}}